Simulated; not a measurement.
{"formula": "MnFe6Co", "space_group": "R-3m", "property": "magnetic moments under pressure", "method": {"name": "r²SCAN, from cells of slightly less and more volume with the shape and atoms relaxed, at 0 K", "program": "dft", "known_error": "In our tests of r²SCAN on three strongly magnetic metals, the net moment's fall with pressure was within 12% of the measured one in two of them, but three times too small in YFe₂, and in 29 crystals whose d ln m/d ln V was 1 or more, another meta-GGA found no magnetic order in half, and typically differed by a factor of two in the rest."}, "notes": ["The remaining notes are on the crystal's structure and ground state.", "r²SCAN puts the magnetic metals Cr, Fe and Co too low in energy beside many of their compounds, so one that has been made can seem unstable, most of all where that element is among its competing phases.", "r²SCAN can give a metal moments that are too large, or that the real one lacks, and can choose the wrong order."], "values": {"log_moment_slope_with_log_volume": 0.43, "hydrostatic_bulk_modulus_GPa": 173}, "structure": {"cell": {"a": 4.071, "c": 20.032}, "sites": [["Mn", "3a", 0, 0, 0], ["Fe", "6c", 0, 0, 0.1279], ["Fe", "6c", 0, 0, 0.2528], ["Fe", "6c", 0, 0, 0.3791], ["Co", "3b", 0, 0, 0.5]], "relaxed_in": "r²SCAN", "starting_structure": "a calculated one from the Alexandria database"}, "ground_state": {"method": "r²SCAN", "program": "dft", "energy_above_hull_meV_per_atom": 68, "magnetic_order": "ferromagnetic"}, "notes_on_the_results": {"notes": ["With 2% less and more volume (steps of 0.02 in ln V), and the shape and atoms relaxed, in the same magnetic order, the pressure changes by +3.67 and −3.25 GPa, which is a bulk modulus of 173 GPa. Each 1% of volume changes a by 0.32% and c by 0.36%.", "The integral of the spin density's size, which is 2.98 μB per atom, changes by −0.83% when squeezed and by +0.89% when stretched, so d ln m/d ln V is 0.43. The net moment changes by −0.122 and +0.142 μB per formula unit."]}, "run_times": {"this_property": ["r²SCAN relaxation in a fixed cell, 5 runs (8 atoms, 864 k-points, spin-polarised): from 15 s (1 step) to 31 s (4 steps) on 16 vCPUs (AMD EPYC), summing to 1.9 min."]}}